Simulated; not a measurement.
{"material": "amorphous SiO₂/largely crystalline HfO₂ with an oxide layer of 75% P and 25% Sr", "family": "dipole layers between amorphous silica and largely crystalline hafnia", "design": {"dopant": "Sr", "codopant": "P", "share": 75}, "added_cations_1e14_per_cm2": {"P": 5.44, "Sr": 1.81}, "method": "Learned potentials made this structure. NEP89 quenched the two films, and PET-MAD relaxed them, and then, with every mass set to 25 u, melted the middle of the stack at 5000 K, held it at 3200 K for 4.5 ps, cooled it to 1400 K in 9 ps and then to 100 K, and relaxed it. r²SCAN at 500 eV (PAW, Γ point, dipole correction) then relaxed it for up to 12 steps, towards 0.12 eV/Å. Atoms tagged 0 stayed where the potentials put them, and those tagged 2 moved as one body. The undoped stacks' and crystalline oxides' values were calculated beforehand in the DFT code, with the same PAW files. A threshold shift is the vacuum step of a blank, which is the same stack with a layer of HfO₂, less this stack's. In trials with P alone, no chain of bonds joined the silica to the hafnia in 3 of 16 cells. The shift of such a cell is that of two separate faces with the oxide between them, and not of a bonded gate stack.", "check_against_measurements": "This method missed its check: for six elements, differences between mean shifts were 0.32 V off, where 0.25 was allowed and predicting no change gives 0.44. That supports a large change's direction, and not its size. The other quantities are unchecked. No measured shift was compared for P. Measured with Sr alone, in other stacks: the most negative of five caps of unknown dose (Kirsch et al., Applied Physics Letters, 2008), whose shifts were 0.25 to 0.6 V in size (Sivasubramani et al., VLSI Symposium 2007).", "limits": "There is no silicon channel, gate metal or fixed charge, and the layer was put at the interface by hand. The potentials have no explicit long-range electrostatics. PET-MAD's energies favour large dipoles more than r²SCAN's do, so it probably exaggerates differences between layers. The slab's free faces can set its gap. The melt's height is fixed by an assumed volume for each oxide, which the added thickness mostly repeats.", "note": "This is one small glass. Its step scatters from glass to glass by 0.6 to 1.2 V, depending on the layer, so only the mean of many is a prediction. A state's shares are as the DFT code divides it among the atoms, and another division would give other shares.", "zero_of_the_shifts": "The blank only adds HfO₂ to HfO₂, which should shift nothing, yet its vacuum step lies 0.26 ± 0.05 V from that of the stack with no layer, for an unknown cause. So the zero of these shifts is unsure by about that much, and those from the blank were mostly more negative than the measured ones.", "threshold_shift_of_all_cells_V": {"mean": -0.526, "standard_error": 0.096, "cells": 126, "mean_from_the_stack_with_no_layer": -0.262}, "r2SCAN": {"vacuum_step_hafnia_less_silica_eV": -1.878, "slab_gap_eV": 3.47, "highest_filled_state_shares": {"O": 0.94, "Si": 0.05, "Hf": 0.0, "P": 0.0, "Sr": 0.01}, "lowest_empty_state_shares": {"O": 0.39, "Si": 0.0, "Hf": 0.61, "P": 0.0, "Sr": 0.0}, "threshold_shift_V": 0.358, "largest_force_left_eV_per_angstrom": 0.101, "dopants": {"P": {"effective_coordination_number": 3.87, "oxygen_bond_angstrom": 1.535, "share_of_its_oxygens_on_Si": 0.22, "share_of_its_oxygens_on_Hf": 0.52}, "Sr": {"effective_coordination_number": 4.84, "oxygen_bond_angstrom": 2.511, "share_of_its_oxygens_on_Si": 0.18, "share_of_its_oxygens_on_Hf": 0.36}}, "Si_O_Si_bridges": 45, "oxygens_on_one_Si": 6, "O_O_bonds": 0}, "structure_from_the_learned_potentials": {"cell_angstrom": [10.5, 10.5, 30.0], "elements": "O Si O Si O O O Si O O Si Si O O Si Si O Si O Si O O O O O O Si O O Si Si O Si O O O O O O O O O Si O Si Si Si Si O O O O O O O O Si Si O O O O Si Si O O Si O O O O Si O O Hf O Hf O O O O O O O Hf Hf O Hf O O O O O O O O O O O Hf O Hf O O O Hf Hf O Hf O Hf O O O O Hf O O O O O Hf Hf Hf O Hf O Hf O O O O O Hf Hf O Hf Hf Hf O Hf O Hf O O P P P O Sr O O O O Sr P P O O O O P O O O O O O O", "tags": "1001101011100111000101100011100111001000000110010111100010001011001111101211211111111112221221112222222121112221222121212221111122212112222111221111111111111111111111111", "positions_angstrom": [[5.599, 9.44, 12.496], [8.084, 5.656, 6.507], [2.458, 1.23, 7.703], [1.529, 10.434, 13.781], [4.039, 6.078, 9.827], [4.621, 7.228, 5.412], [2.459, 3.288, 9.693], [8.967, 0.831, 7.091], [4.067, 7.227, 12.165], [5.741, 8.057, 10.276], [3.002, 3.525, 11.181], [7.81, 8.662, 6.708], [7.625, 8.585, 8.341], [8.355, 6.843, 10.455], [3.126, 6.386, 11.134], [6.554, 9.155, 9.417], [8.011, 5.58, 8.135], [2.859, 3.557, 5.674], [8.404, 7.239, 6.18], [8.273, 6.804, 12.083], [5.014, 1.647, 7.149], [9.204, 8.007, 12.649], [9.243, 2.714, 12.318], [6.356, 9.006, 6.076], [0.539, 3.223, 7.871], [4.599, 8.04, 7.875], [5.994, 2.771, 11.06], [9.368, 4.461, 10.191], [6.723, 7.061, 12.515], [5.016, 5.669, 5.826], [3.93, 6.607, 8.301], [6.223, 1.536, 12.12], [1.233, 7.385, 9.122], [2.59, 4.979, 11.764], [9.648, 1.973, 6.142], [4.716, 5.544, 7.404], [1.29, 0.815, 10.193], [10.43, 6.488, 8.859], [6.643, 5.344, 5.742], [5.637, 10.237, 8.665], [2.336, 6.854, 8.059], [2.965, 3.714, 7.285], [6.07, 1.26, 8.296], [7.086, 3.906, 11.319], [5.511, 7.927, 11.883], [10.417, 3.417, 6.352], [4.815, 8.59, 6.346], [9.426, 9.586, 12.438], [9.85, 0.458, 8.385], [9.902, 9.809, 10.91], [10.47, 10.221, 13.519], [2.249, 10.318, 12.328], [1.822, 7.211, 10.643], [3.967, 4.629, 5.079], [7.546, 1.38, 7.649], [0.984, 8.976, 8.951], [6.72, 0.012, 12.004], [3.644, 0.997, 6.561], [3.87, 9.921, 6.131], [9.304, 4.615, 6.122], [4.581, 3.46, 11.366], [1.226, 3.705, 5.37], [9.035, 5.823, 9.382], [8.705, 4.004, 11.634], [8.76, 9.914, 6.303], [3.258, 1.998, 5.314], [0.193, 10.247, 9.568], [7.273, 10.089, 10.54], [6.045, 2.263, 9.54], [8.795, 5.372, 12.602], [2.328, 2.237, 11.959], [2.073, 2.758, 8.237], [3.781, 9.277, 16.554], [3.229, 8.964, 23.099], [8.417, 3.576, 19.269], [4.725, 5.563, 19.974], [1.477, 7.85, 23.385], [10.396, 2.301, 19.05], [1.424, 7.728, 21.304], [0.05, 3.018, 15.074], [8.487, 7.322, 21.232], [7.015, 7.588, 19.023], [5.009, 7.658, 21.337], [8.424, 2.103, 21.088], [3.975, 9.573, 18.595], [3.156, 6.702, 20.708], [2.566, 7.159, 15.881], [10.228, 10.436, 24.488], [8.476, 4.034, 24.914], [4.975, 4.034, 24.921], [1.718, 5.3, 20.436], [8.479, 1.228, 24.863], [1.479, 9.288, 24.912], [9.734, 4.571, 20.417], [8.386, 9.169, 17.783], [5.081, 2.535, 21.224], [10.227, 8.964, 23.098], [8.476, 9.286, 24.914], [4.977, 6.477, 24.864], [3.229, 5.184, 24.49], [10.224, 1.187, 22.903], [3.229, 10.433, 24.49], [1.474, 6.478, 24.857], [4.771, 0.129, 20.274], [1.473, 1.23, 24.86], [10.251, 1.252, 20.788], [10.343, 6.534, 20.744], [0.011, 6.468, 18.777], [6.727, 10.434, 24.49], [3.23, 3.714, 23.099], [8.476, 2.598, 23.388], [6.807, 3.626, 15.497], [6.723, 3.715, 23.1], [3.229, 1.187, 22.908], [4.978, 9.285, 24.917], [0.76, 4.474, 18.807], [6.722, 6.438, 22.908], [4.71, 3.745, 17.11], [6.725, 8.966, 23.098], [1.462, 2.145, 21.286], [10.227, 6.436, 22.904], [8.476, 7.849, 23.388], [6.726, 5.183, 24.492], [3.275, 5.228, 16.103], [3.392, 3.041, 19.37], [6.604, 6.532, 20.784], [3.301, 7.91, 19.147], [0.729, 0.514, 17.946], [1.48, 4.036, 24.914], [3.228, 6.437, 22.906], [4.981, 1.228, 24.866], [7.031, 4.641, 20.3], [8.478, 6.475, 24.858], [3.284, 1.575, 20.614], [5.214, 3.807, 19.249], [10.228, 3.712, 23.099], [4.977, 7.847, 23.389], [1.479, 2.598, 23.386], [10.228, 5.184, 24.487], [7.49, 10.495, 15.695], [6.534, 1.1, 20.734], [2.161, 9.203, 14.623], [4.976, 2.597, 23.39], [6.726, 1.189, 22.906], [6.704, 2.268, 19.107], [2.463, 8.679, 16.064], [6.008, 4.414, 16.468], [1.423, 2.578, 15.398], [6.791, 4.759, 17.779], [8.415, 2.057, 14.436], [1.387, 9.193, 17.025], [10.475, 10.24, 19.632], [9.77, 0.319, 16.556], [2.546, 0.444, 19.006], [8.852, 6.538, 17.049], [8.662, 9.764, 16.229], [7.173, 9.092, 18.758], [5.949, 9.626, 18.061], [1.595, 2.077, 16.849], [5.313, 5.675, 15.863], [2.48, 3.688, 15.093], [2.502, 0.862, 11.189], [9.477, 4.299, 17.767], [1.87, 1.324, 14.521], [9.154, 8.501, 15.592], [7.491, 9.91, 20.015], [3.798, 0.679, 10.54], [2.237, 5.015, 17.634], [8.085, 10.401, 12.882]]}, "structure_after_r2SCAN": {"cell_angstrom": [10.5, 10.5, 30.0], "elements": "O Si O Si O O O Si O O Si Si O O Si Si O Si O Si O O O O O O Si O O Si Si O Si O O O O O O O O O Si O Si Si Si Si O O O O O O O O Si Si O O O O Si Si O O Si O O O O Si O O Hf O Hf O O O O O O O Hf Hf O Hf O O O O O O O O O O O Hf O Hf O O O Hf Hf O Hf O Hf O O O O Hf O O O O O Hf Hf Hf O Hf O Hf O O O O O Hf Hf O Hf Hf Hf O Hf O Hf O O P P P O Sr O O O O Sr P P O O O O P O O O O O O O", "tags": "1001101011100111000101100011100111001000000110010111100010001011001111101211211111111112221221112222222121112221222121212221111122212112222111221111111111111111111111111", "positions_angstrom": [[5.61, 9.41, 12.496], [8.084, 5.656, 6.507], [2.458, 1.23, 7.703], [1.57, 10.244, 13.805], [4.034, 6.057, 9.82], [4.621, 7.228, 5.412], [2.465, 3.25, 9.706], [8.967, 0.831, 7.091], [4.065, 7.204, 12.152], [5.742, 8.043, 10.269], [3.002, 3.482, 11.198], [7.81, 8.662, 6.708], [7.625, 8.585, 8.341], [8.35, 6.815, 10.452], [3.12, 6.358, 11.128], [6.548, 9.147, 9.411], [8.011, 5.58, 8.135], [2.859, 3.557, 5.674], [8.404, 7.239, 6.18], [8.261, 6.758, 12.073], [5.014, 1.647, 7.149], [9.207, 7.945, 12.645], [9.228, 2.682, 12.346], [6.356, 9.006, 6.076], [0.539, 3.223, 7.871], [4.599, 8.04, 7.875], [5.997, 2.74, 11.074], [9.365, 4.435, 10.194], [6.715, 7.025, 12.507], [5.016, 5.669, 5.826], [3.93, 6.607, 8.301], [6.252, 1.502, 12.126], [1.233, 7.383, 9.122], [2.595, 4.947, 11.764], [9.648, 1.973, 6.142], [4.716, 5.544, 7.404], [1.287, 0.782, 10.225], [10.43, 6.488, 8.859], [6.643, 5.344, 5.742], [5.637, 10.237, 8.665], [2.336, 6.854, 8.059], [2.965, 3.714, 7.285], [6.07, 1.26, 8.296], [7.086, 3.878, 11.315], [5.512, 7.901, 11.874], [10.417, 3.417, 6.352], [4.815, 8.59, 6.346], [9.439, 9.517, 12.436], [9.85, 0.458, 8.385], [9.897, 9.778, 10.91], [10.499, 10.086, 13.544], [2.262, 10.244, 12.337], [1.819, 7.192, 10.643], [3.967, 4.629, 5.079], [7.546, 1.38, 7.649], [0.984, 8.976, 8.951], [6.733, -0.025, 12.002], [3.644, 0.997, 6.561], [3.87, 9.921, 6.131], [9.304, 4.615, 6.122], [4.577, 3.408, 11.41], [1.226, 3.705, 5.37], [9.041, 5.801, 9.383], [8.701, 3.966, 11.64], [8.76, 9.914, 6.303], [3.258, 1.998, 5.314], [0.187, 10.237, 9.57], [7.28, 10.064, 10.539], [6.026, 2.248, 9.549], [8.783, 5.333, 12.599], [2.326, 2.19, 11.984], [2.073, 2.758, 8.237], [3.856, 8.969, 16.534], [3.317, 8.539, 23.192], [8.503, 3.224, 19.373], [4.804, 5.194, 20.064], [1.565, 7.425, 23.478], [10.505, 1.957, 19.158], [1.521, 7.352, 21.396], [0.084, 2.737, 15.133], [8.569, 6.944, 21.342], [7.155, 7.203, 19.105], [5.098, 7.278, 21.427], [8.502, 1.721, 21.19], [4.045, 9.224, 18.601], [3.249, 6.349, 20.78], [2.589, 6.89, 15.851], [10.316, 10.012, 24.58], [8.564, 3.609, 25.007], [5.063, 3.609, 25.014], [1.803, 4.942, 20.514], [8.567, 0.803, 24.956], [1.567, 8.863, 25.004], [9.835, 4.197, 20.509], [8.454, 8.826, 17.831], [5.158, 2.133, 21.316], [10.314, 8.539, 23.191], [8.564, 8.861, 25.006], [5.064, 6.052, 24.957], [3.316, 4.759, 24.583], [10.312, 0.762, 22.996], [3.317, 10.008, 24.583], [1.562, 6.053, 24.949], [4.856, -0.235, 20.285], [1.561, 0.805, 24.953], [10.327, 0.879, 20.872], [10.432, 6.163, 20.828], [0.068, 6.119, 18.874], [6.815, 10.01, 24.583], [3.318, 3.289, 23.192], [8.563, 2.174, 23.481], [6.813, 3.373, 15.562], [6.811, 3.29, 23.193], [3.317, 0.762, 23.001], [5.066, 8.86, 25.01], [0.855, 4.099, 18.902], [6.81, 6.013, 23.001], [4.732, 3.467, 17.185], [6.812, 8.541, 23.191], [1.553, 1.732, 21.378], [10.315, 6.011, 22.996], [8.564, 7.425, 23.48], [6.814, 4.758, 24.585], [3.313, 4.97, 16.187], [3.471, 2.681, 19.45], [6.693, 6.164, 20.874], [3.408, 7.568, 19.216], [0.808, 0.207, 18.012], [1.568, 3.611, 25.006], [3.316, 6.012, 22.999], [5.068, 0.803, 24.959], [7.106, 4.278, 20.387], [8.566, 6.05, 24.95], [3.367, 1.196, 20.667], [5.297, 3.453, 19.32], [10.316, 3.287, 23.191], [5.065, 7.422, 23.482], [1.567, 2.173, 23.479], [10.316, 4.759, 24.58], [7.575, 10.216, 15.758], [6.612, 0.726, 20.811], [2.192, 8.972, 14.612], [5.064, 2.172, 23.483], [6.814, 0.764, 22.999], [6.785, 1.906, 19.2], [2.521, 8.412, 16.041], [6.032, 4.144, 16.559], [1.458, 2.322, 15.479], [6.826, 4.422, 17.872], [8.44, 1.878, 14.448], [1.476, 8.915, 17.041], [10.552, 9.904, 19.678], [9.844, 0.002, 16.649], [2.631, 0.1, 19.041], [8.966, 6.225, 17.107], [8.737, 9.467, 16.28], [7.262, 8.709, 18.818], [6.018, 9.185, 18.114], [1.617, 1.84, 16.939], [5.358, 5.431, 15.998], [2.498, 3.45, 15.186], [2.503, 0.815, 11.214], [9.544, 3.959, 17.876], [1.949, 1.085, 14.617], [9.234, 8.212, 15.637], [7.561, 9.544, 20.067], [3.798, 0.635, 10.569], [2.293, 4.774, 17.721], [8.102, 10.34, 12.882]]}, "run_times": ["melt and quench of 2 cells with the learned potential PET-MAD, 64 runs (169 atoms): 3,320 to 8,867 s each on 4 vCPUs (AMD EPYC).", "r²SCAN relaxation, 127 runs (169 atoms): 142 to 1,340 s each on 16 vCPUs (AMD EPYC, Intel Xeon).", "HSE06 single point, 4 runs (169 atoms): 420 to 1,516 s each on 16 vCPUs (AMD EPYC, Intel Xeon)."]}